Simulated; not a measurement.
{"formula": "SrAl", "space_group": "P6_3/mmc", "property": "electric field gradients and quadrupole couplings", "method": {"name": "r²SCAN+rVV10", "program": "dft", "known_error": "In our tests on 74 crystals, 83 quadrupole couplings of various elements lay typically 10% from the measured ones, and within 25% four times in five, though small ones can be far off."}, "notes": ["The gradients are for atoms at rest. Vzz is the tensor's principal value of largest size. A coupling is the size of eQVzz/h, for the isotope's tabulated quadrupole moment Q (Stone, IAEA, INDC(NDS)-0833, 2021). A site's number counts its element's sites in the structure's order."], "caution": "Some of these results are doubtful; see the notes after them.", "structure": {"cell": {"a": 4.493, "c": 16.829}, "sites": [["Sr", "4f", "1/3", "2/3", 0.6146], ["Al", "2b", 0, 0, 0.25], ["Al", "2c", "1/3", "2/3", 0.25]], "relaxed_in": "r²SCAN+rVV10", "starting_structure": "a calculated one from the Alexandria database"}, "values": {"sites": {"Sr": {"Vzz_1e21_V_per_m2": -0.18, "asymmetry": 0.0, "isotope": "87Sr", "quadrupole_coupling_size_MHz": 1.35, "highest_NQR_line_MHz": 0.225}, "Al1": {"Vzz_1e21_V_per_m2": 1.69, "asymmetry": 0.0, "Vzz_axis": "along c", "isotope": "27Al", "quadrupole_coupling_size_MHz": 5.97, "highest_NQR_line_MHz": 1.79}, "Al2": {"Vzz_1e21_V_per_m2": 1.61, "asymmetry": 0.0, "Vzz_axis": "along c", "isotope": "27Al", "quadrupole_coupling_size_MHz": 5.71, "highest_NQR_line_MHz": 1.71}}}, "ground_state": {"method": "r²SCAN+rVV10", "program": "dft", "energy_above_hull_meV_per_atom": 32, "magnetic_order": "none"}, "notes_on_the_results": {"notes": ["By Löwdin's projections, Al1's p orbital along the axis of Vzz holds 0.89 electrons, and the two across it 0.79 each on average; Al2's p orbital along the axis of Vzz holds 0.90 electrons, and the two across it 0.79 each on average. These counts move charge from anions to cations, so they compare only between sites with like neighbours, and to about 0.03 electron. In our tests an imbalance of under 0.2 electron followed the gradient poorly.", "At Sr, a coarser mesh of k-points may change the gradient by up to a quarter, or by 0.04 × 10²¹ V/m² where it is small.", "The remaining notes are on the crystal's structure and ground state.", "Another structure of this formula, one built by analogy with a form of EuAl, in space group Pmmn, lies 21 meV per atom below the crystal."]}, "run_times": {"this_property": ["r²SCAN+rVV10 single point with electric field gradients, 2 runs (8 atoms): 5 s (784 k-points) and 6 s (1,620 k-points) on 16 vCPUs (AMD EPYC).", "r²SCAN+rVV10 single point (8 atoms, 363 k-points): 21 s on 4 vCPUs (Intel Xeon).", "Together these used 4.3 vCPU-minutes."]}}